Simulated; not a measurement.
{"formula": "SrSeO4", "space_group": "Cmcm", "property": "refractive index and optical absorption", "method": {"name": "r²SCAN by independent particles, moved to HSE06's gap, without excitons, local fields, phonons or spin–orbit coupling", "program": "dft", "known_error": "In our tests on 54 crystals with direct gaps over 1.2 eV, it missed the refractive index measured below the gap by 3% on average, while Abbe numbers were about a quarter too high, and absorption near the edge was often only half the measured."}, "notes": ["The remaining notes are on the crystal's structure and ground state.", "The gap in r²SCAN is typically 20 to 30% too narrow, by our tests."], "structure": {"cell": {"a": 7.491, "b": 6.701, "c": 7.564}, "sites": [["Sr", "4c", 0, 0.1477, 0.25], ["Se", "4c", 0, 0.6509, 0.25], ["O", "8f", 0, 0.1992, 0.5779], ["O", "8g", 0.1758, 0.5035, 0.25]], "relaxed_in": "r²SCAN", "starting_structure": "a calculated one from the Alexandria database"}, "values": {"refractive_index_at_long_wavelengths": 1.66, "electronic_permittivity": 2.77, "refractive_index_at_589_nm": 1.68, "refractive_index_at_589_nm_by_polarisation": {"along a": 1.67, "along b": 1.71, "along c": 1.66}, "birefringence_at_long_wavelengths": 0.047, "birefringence_at_589_nm": 0.049, "abbe_number": 59, "onset_of_direct_absorption_at_1_per_μm_eV": 6.81, "onset_above_band_gap_eV": 0.84, "onset_of_direct_absorption_at_10_per_μm_eV": 7.15, "direct_absorption_at_589_nm_per_μm": 0, "efficiency_of_an_ideal_solar_cell_0.5_μm_thick_by_direct_absorption_percent": 0.0}, "ground_state": {"method": "r²SCAN", "program": "dft", "energy_above_hull_meV_per_atom": 15, "magnetic_order": "none"}, "notes_on_the_results": {"notes": ["Every transition is moved up by 1.29 eV, which makes the least direct gap 6.33 eV, as in HSE06. The band gap in HSE06 is 5.98 eV, and without phonons nothing is absorbed between the two.", "The transition across r²SCAN's least direct gap, at Γ, is forbidden or nearly so: its Kane energy 2|p|²/m is under 0.01 eV. The first transition at that point whose mean Kane energy is 1 eV or more lies 0.56 eV higher.", "Direct absorption that is under 1 per μm, but can still matter in a thick piece, begins at the least direct gap of 6.33 eV.", "Some polarisation reaches 1 per μm at 6.66 eV, and at 6.87 eV all of them do, a spread of 0.21 eV. By axis, it is first reached at 6.66 eV along a, 6.87 eV along b and 6.85 eV along c.", "Up to 13 eV, the mean ε₂, smoothed by 0.1 eV, has peaks of 2.7 at 8.5 eV, 3.8 at 9.9 eV and 4.1 at 12.1 eV.", "The onsets share the error of HSE06's gap. In our tests on crystals other than halides to which it gave 4 to 6 eV, HSE06 missed 14 measured band gaps by 0.4 eV on average, nearly always too narrow, and 28 edges of absorption by as much, either way.", "The remaining notes are on the crystal's structure and ground state.", "The crystal lies 15 meV per atom above another structure of this formula, a measured one (COD 9014342) in space group P2_1/c."]}, "run_times": {"this_property": ["HSE06 single point (12 atoms, 32 k-points): 10 s on 16 vCPUs (AMD EPYC).", "r²SCAN single point with independent-particle optics (12 atoms, 96 k-points, 48-point k-mesh for the optics, 100 bands, k·p interpolation between the k-points): 60 s on 4 vCPUs (AMD EPYC).", "r²SCAN single point with independent-particle optics (12 atoms, 96 k-points, 1 k-point for the optics, 35 empty bands): 16 s on 4 vCPUs (AMD EPYC).", "Together these used 7.7 vCPU-minutes."]}}